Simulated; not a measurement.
{"formula": "SrSn2O3", "space_group": "Pcca", "property": "surface energy and band edges", "of": {"face": "(0 1 0)", "termination": "2 Sn, with 3 O at 1.20 Å beneath it as cut"}, "method": {"name": "r²SCAN+rVV10 on a slab, with HSE06 for the band edges that are marked so", "program": "dft", "known_error": "In our tests on ten faces, ionisation energies were on average 0.4 eV off in HSE06 and 0.8 in r²SCAN, and up to 1.1 and 1.7 too low (MgO), and seven faces' affinities 0.3 and 0.4 eV off on average, and up to 0.9 and 1.2; the surface energy is untested."}, "notes": ["Layers, chains or molecules can stay where the learned potential left them, with forces under the limit, so the outer atoms' moves are unsure.", "The cut breaks no bond between nearest neighbours.", "The slab is bare and stoichiometric. A learned potential (PET-OMat) chose its cut and starting positions, from which r²SCAN+rVV10 relaxed it, with its middle held. A reconstruction may have been missed.", "The values leave out spin–orbit coupling.", "The remaining notes are on the crystal's structure and ground state.", "The gap in r²SCAN+rVV10 is typically 20 to 30% too narrow, by our tests."], "values": {"surface_energy_J_per_m2": 0.077, "cleavage_energy_meV_per_A2": 9.6, "ionisation_energy_eV": 5.61, "electron_affinity_eV": 3.36, "ionisation_energy_hse06_eV": 5.8, "electron_affinity_hse06_eV": 3.04, "gap_at_face_eV": 2.26, "tensile_surface_stress_averaged_over_directions_N_per_m": 0.0, "outer_atoms_move_out_from_slab_middle_A": {"Sn": 0.01}}, "structure": {"cell": {"a": 5.686, "b": 9.64, "c": 9.831}, "sites": [["Sr", "4d", 0.25, 0, 0.1241], ["Sn", "8f", 0.1326, 0.2878, 0.4097], ["O", "4c", 0, 0.164, 0.25], ["O", "8f", 0.0722, 0.1637, 0.9511]], "relaxed_in": "r²SCAN+rVV10", "starting_structure": "a calculated one from the Open Quantum Materials Database", "slab": {"atoms": 72, "thickness_A": 28.9, "surface_cell": {"a": 5.69, "b": 9.83, "gamma": 90.0}}}, "ground_state": {"method": "r²SCAN+rVV10", "program": "dft", "energy_above_hull_meV_per_atom": 139, "magnetic_order": "none"}, "run_times": {"this_property": ["The learned potential PET-OMat, first guess at the structure, which DFT may not use (24 atoms): 16 s on 4 vCPUs (AMD EPYC).", "The learned potential PET-OMat, screening and relaxations of candidate slabs, 2 runs: 4.0 min (at most 200 atoms, 1 face) and 8.2 min (at most 128 atoms, 12 faces) on 16 vCPUs.", "r²SCAN+rVV10 relaxation in a fixed cell, 2 runs (6 k-points, cell with vacuum): 19 s (48 atoms, 4 steps) and 21 s (72 atoms, 2 steps) on 16 vCPUs (AMD EPYC).", "r²SCAN+rVV10 single point, 3 runs (cell with vacuum): from 12 s (48 atoms, 6 k-points) to 29 s (72 atoms, 12 k-points) on 16 vCPUs (AMD EPYC), summing to 58 s.", "r²SCAN+rVV10 single point (24 atoms, 36 k-points): 19 s on 4 vCPUs (AMD EPYC).", "r²SCAN+rVV10 single point with band energies (72 atoms, 12 k-points, bands at 18 k-points, cell with vacuum): 65 s on 16 vCPUs (AMD EPYC).", "r²SCAN+rVV10 single point with band energies (24 atoms, 16 k-points, bands at 1 k-point): 19 s on 4 vCPUs (AMD EPYC).", "HSE06 single point with band energies (24 atoms, 16 k-points, bands at 3 k-points): 43 s on 32 vCPUs (AMD EPYC).", "HSE06 single point (48 atoms, 6 k-points, cell with vacuum): 74 s on 16 vCPUs (AMD EPYC).", "Together these used 4.7 vCPU-hours."]}}